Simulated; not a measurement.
{"formula": "Rb2HfBr2Cl4", "space_group": "I4/mmm", "property": "spin–orbit splittings at the band edges", "method": {"name": "r²SCAN with spin–orbit coupling", "program": "dft", "known_error": "In our tests on 11 semiconductors with no atom heavier than tellurium, r²SCAN's split-off energies were typically 5% under the measured ones (in Carrier and Wei, arXiv:cond-mat/0403409), while its gaps are usually too narrow, and its spin splittings have had only one test against measurement (Sakano et al., arXiv:1205.3005)."}, "notes": ["The bands, and so the gap, were made self-consistent with spin–orbit coupling, with no atom moved.", "The crystal has an inversion, which with time reversal keeps every level twofold, so no band's spins are split.", "The remaining notes are on the crystal's structure and ground state.", "The gap of a halide in r²SCAN+rVV10 is typically 25 to 35% too narrow, by our tests.", "With spin–orbit coupling a gap in r²SCAN+rVV10 is usually too narrow, so it needn't be nearer the real one than the gap without."], "values": {"r²SCAN_gap_without_the_coupling_eV": 3.98, "r²SCAN_gap_with_the_coupling_eV": 3.79, "valence_top_at": "Γ", "conduction_bottom_at": "Γ", "valence_spin_splitting_meV": 0, "valence_spin_splitting_coefficient_α_eV_Å": 0, "conduction_split_off_energy_eV": 0.28, "conduction_spin_splitting_meV": 0, "conduction_spin_splitting_coefficient_α_eV_Å": 0}, "structure": {"cell": {"a": 7.198, "c": 10.32}, "sites": [["Rb", "4d", 0, 0.5, 0.25], ["Hf", "2a", 0, 0, 0], ["Br", "4e", 0, 0, 0.2533], ["Cl", "8h", 0.2401, 0.2401, 0]], "relaxed_in": "r²SCAN+rVV10", "starting_structure": "a calculated one, made by putting other elements into a structure from the Materials Project or the Crystallography Open Database and relaxing it with the learned potential PET-OMat"}, "ground_state": {"method": "r²SCAN+rVV10", "program": "dft", "energy_above_hull_meV_per_atom": 3, "magnetic_order": "none"}, "notes_on_the_results": {"notes": ["Without the coupling, the conduction edge at Γ has three levels within 157 meV. With it, the second pair of levels there lies 87 meV higher than the first, and the third 359 meV higher. That fits one threefold level which the crystal field has split, with a split-off energy of 284 meV, though the levels' orbitals weren't examined.", "Without the coupling, the valence edge isn't a threefold level that lies clear of the other bands, so it gets no split-off energy.", "The remaining notes are on the crystal's structure and ground state.", "The crystal's relaxation began in space group Fmmm with 9 atoms in the primitive cell, and ended within 0.03 Å of the higher symmetry of space group I4/mmm."]}, "run_times": {"this_property": ["r²SCAN single point, 2 runs (9 atoms): 7 s (4×4×4 k-mesh) and 10 s (144 k-points) on 4 vCPUs (AMD EPYC).", "r²SCAN single point with band energies, 2 runs (9 atoms, 4×4×4 k-mesh): 7 s (bands at 4 k-points) and 12 s (bands at 46 k-points) on 4 vCPUs (AMD EPYC).", "r²SCAN+SOC single point with band energies (9 atoms, 4×4×4 k-mesh, with a search for the band edges over many further k-points): 11 s on 16 vCPUs (Intel Xeon).", "Together these used 5.3 vCPU-minutes."]}}